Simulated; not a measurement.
{"formula": "Ba6MgAg5", "space_group": "Cmmm", "property": "plasma frequency and Fermi velocity", "method": {"name": "r²SCAN", "program": "The DFT code and BoltzTraP2 26.3.1", "known_error": "In our tests on 28 metals, its plasma frequencies missed the measured ones by 13% in the median and were mostly too high, most of all in the magnets Fe and FeSn, at 1.7 and 2.6 times the measured."}, "notes": ["BoltzTraP2 interpolated the bands from 1576 irreducible k-points. The sums over the Fermi surface are at 300 K, without spin–orbit coupling. The plasma frequency is Drude's, unscreened. All electrons are taken to have one mean free path λ, which isn't calculated. Correlations that make electrons heavier are left out."], "values": {"plasma_frequency_eV": 3.38, "rms_fermi_velocity_1e5_m_per_s": 3.85, "resistivity_times_mean_free_path_1e-16_ohm_m2": 18.0, "lowest_plasma_frequency_eV": 3.15, "highest_plasma_frequency_eV": 3.7, "resistivity_times_mean_free_path_along_best_axis_1e-16_ohm_m2": 15.7, "resistivity_times_mean_free_path_along_worst_axis_1e-16_ohm_m2": 20.6}, "structure": {"cell": {"a": 5.819, "b": 17.557, "c": 8.254}, "sites": [["Ba", "4k", 0, 0, 0.2631], ["Ba", "8n", 0, 0.3285, 0.2511], ["Mg", "2b", 0.5, 0, 0], ["Ag", "2c", 0.5, 0, 0.5], ["Ag", "4i", 0, 0.1528, 0], ["Ag", "4j", 0, 0.1681, 0.5]], "relaxed_in": "r²SCAN", "starting_structure": "a calculated one from the Alexandria database"}, "ground_state": {"method": "r²SCAN", "program": "dft", "energy_above_hull_meV_per_atom": 55, "magnetic_order": "none"}, "notes_on_the_results": {"notes": ["The plasma frequency is 3.70 eV along c, 3.26 along a and 3.15 along b, with a root mean square of 3.38. On their own k-mesh, these sums have 1.04 states per eV and atom at the Fermi level.", "The resistivity times λ is 15.7 × 10⁻¹⁶ Ω m² along c, 18.2 along a and 20.6 along b, with a harmonic mean of 18.0."]}, "run_times": {"this_property": ["r²SCAN single point with band energies, 13 runs (12 atoms, 120 k-points): from 12 s (bands at 42 k-points) to 40 s (bands at 320 k-points) on 16 vCPUs (AMD EPYC), summing to 5.4 min.", "BoltzTraP2, band interpolation and Boltzmann transport, 5 runs (12 atoms, 8 bands): from 3 s (42 irreducible k-points) to 14 s (1,576 irreducible k-points) on 4 vCPUs, summing to 30 s.", "Together these used 89 vCPU-minutes."]}}